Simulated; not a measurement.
{"formula": "Bi12SiO20", "space_group": "I23", "property": "the elastic constants, and the bulk, shear and Young's moduli", "method": {"name": "small strains, starting from the crystal as relaxed in PBE+D3", "program": "our DFT code", "run_in": "PBE+D3", "as_run": ["Our DFT code strained the relaxed crystal, in PBE+D3."], "in_general": "The cell is strained slightly along each independent direction, its atoms are relaxed, and the elastic constants are read from the stresses, in the ground state's own method and magnetic order. The moduli are Hill's means for a dense polycrystal at 0 K. They say how a perfect crystal gives at first, and nothing of when it yields or breaks. Our DFT code, VASP or ABINIT gives the forces and stresses, and our own scripts fit the constants to them. Outside our DFT code they also relax the atoms, and they correct VASP's stress for its cutoff."}, "notes": ["Our DFT code strained the relaxed crystal, in PBE+D3."], "values": {"bulk_modulus_in_GPa": 61, "shear_modulus_in_GPa": 33, "Young's_modulus_in_GPa": 85}, "structure": {"cell": {"a": 10.127}, "sites": [["Bi", "24f", 0.0144, 0.1751, 0.3181], ["Si", "2a", 0, 0, 0], ["O", "8c", 0.1975, 0.1975, 0.1975], ["O", "8c", 0.4053, 0.4053, 0.4053], ["O", "24f", 0.0132, 0.3674, 0.7555]], "relaxed_in": "PBE+D3", "starting_structure": "a measured one from the Crystallography Open Database"}, "notes_on_the_results": {"notes": ["Elastic constants in GPa (atoms relaxed under strains of about 1%): C₁₁ = 126, C₁₂ = 29.4, C₄₄ = 26.1.", "A polycrystal, by Hill's mean: bulk modulus 61.5 GPa, shear modulus 33.4 GPa, Young's modulus 84.9 GPa, Poisson's ratio 0.27."]}, "run_times": {"this_calculation": ["Our DFT code, PBE+D3 relaxation in a fixed cell for the elastic constants, 2 runs (33 atoms, 32 k-points): 58 s (9 steps) and 94 s (7 steps) on 16 vCPUs.", "Our DFT code, PBE+D3 relaxation in a fixed cell for the elastic constants (33 atoms, 32 k-points, 1 step): 22 s on 4 vCPUs (Intel Xeon).", "Together these used 42 vCPU-minutes."]}}